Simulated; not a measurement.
{"formula": "PbZrO3", "space_group": "P4mm", "property": "band gap", "method": {"name": "HSE06, without phonons or spin–orbit coupling, but for the values that name the coupling", "program": "dft", "known_error": "In our tests on 56 compounds of Tl, Pb or Bi, HSE06 without spin–orbit coupling missed the measured gap by 0.5 eV on average, and was usually too wide."}, "notes": ["The change that spin–orbit coupling makes to the gap is from HSE06 made self-consistent with it.", "In our tests on 16 gaps under 4 eV, HSE06 with the coupling was 0.2 eV narrower than measured on average, and it can be 1 eV narrower in an ionic crystal."], "caution": "The crystal's structure or ground state is in some doubt; see the notes after the results.", "structure": {"cell": {"a": 4.134, "c": 4.281}, "sites": [["Pb", "1a", 0, 0, 0], ["Zr", "1b", 0.5, 0.5, 0.4279], ["O", "1b", 0.5, 0.5, 0.8878], ["O", "2c", 0.5, 0, 0.3483]], "relaxed_in": "r²SCAN", "starting_structure": "a calculated one from the Open Quantum Materials Database"}, "values": {"band_gap_eV": 3.18, "gap_type": "indirect", "valence_top_at": "X", "conduction_bottom_at": "Z", "least_direct_gap_eV": 3.73, "least_direct_gap_at": "Z", "band_gap_with_spin_orbit_eV": 2.91, "least_direct_gap_with_spin_orbit_eV": 3.45}, "ground_state": {"method": "r²SCAN", "program": "dft", "energy_above_hull_meV_per_atom": 48, "band_gap_eV": 2.6, "band_gap_with_spin_orbit_eV": 2.32, "magnetic_order": "none"}, "notes_on_the_results": {"notes": ["The remaining notes are on the crystal's structure and ground state.", "Another structure of this formula, a measured one (COD 2003071) in space group Pbam, lies 14 meV per atom below the crystal."]}, "run_times": {"this_property": ["HSE06 single point with band energies, 2 runs (5 atoms): 8 s (54 k-points, bands at 4 k-points) and 11 s (128 k-points, bands at 1 k-point) on 16 vCPUs (AMD EPYC).", "HSE06+SOC single point with band energies (5 atoms, 54 k-points, bands at 4 k-points): 25 s on 16 vCPUs (AMD EPYC).", "Together these used 12 vCPU-minutes."]}}